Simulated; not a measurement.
{"formula": "Y2In2SeS3", "space_group": "P3m1", "property": "relaxed structure and formation energy", "method": {"name": "r²SCAN+rVV10", "program": "dft", "known_error": "On compounds with a large volume per atom in our tests, it missed measured formation enthalpies by 0.06 eV per atom and volumes by 1.7% on average. Its competing phases and elements may have used any of our builds. Put on one zero, their energies agreed within 0.13 meV per atom in nine of ten, but about one magnetic run in fifty ended in another state."}, "notes": ["A learned potential took the relaxation's first steps, and DFT finished it. No distortion of lower symmetry was looked for, except any that an order of spins or orbitals brings, so the crystal may be unstable against one.", "The hull is built from a list of measured and predicted phases of these elements, in the same method. Most of those were relaxed by a learned potential and then loosely by DFT, which in a few left the potential's cell as it was.", "In our tests the cohesive energies of 22 transition metals missed by 0.4 eV per atom on average, and a compound carries its elements' errors in proportion.", "A label such as Y1 counts that element's sites, in the structure's order.", "Our list of phases has no other structure of this formula, so none was compared."], "caution": "Some of these results are doubtful; see the notes after them.", "structure": {"cell": {"a": 3.983, "c": 15.096}, "sites": [["Y", "1a", 0, 0, 0], ["Y", "1a", 0, 0, 0.4925], ["In", "1b", "1/3", "2/3", 0.2438], ["In", "1c", "2/3", "1/3", 0.7508], ["Se", "1b", "1/3", "2/3", 0.6049], ["S", "1b", "1/3", "2/3", 0.9022], ["S", "1c", "2/3", "1/3", 0.1015], ["S", "1c", "2/3", "1/3", 0.3953]], "relaxed_in": "r²SCAN+rVV10", "before_relaxation": {"source": "a calculated one from the Open Quantum Materials Database", "space_group": "P3m1", "cell": {"a": 4.018, "c": 15.226}, "sites": [["Y", "1a", 0, 0, 0], ["Y", "1a", 0, 0, 0.4927], ["In", "1b", "1/3", "2/3", 0.245], ["In", "1c", "2/3", "1/3", 0.7525], ["Se", "1b", "1/3", "2/3", 0.6047], ["S", "1b", "1/3", "2/3", 0.9024], ["S", "1c", "2/3", "1/3", 0.1001], ["S", "1c", "2/3", "1/3", 0.3958]]}}, "values": {"formation_energy_eV_per_atom": -1.594, "energy_above_hull_meV_per_atom": 87, "cohesive_energy_eV_per_atom": 4.83, "band_gap_eV": 1.05, "gap_is_direct": false, "least_direct_gap_eV": 2.08, "density_g_per_cm3": 4.66, "volume_Å3_per_atom": 25.92, "magnetic_order": "none", "dimensions_of_bonding": 3, "is_polar": true, "nearest_neighbours_Å": {"Y–S": 2.73, "Y–Se": 2.86, "In–S": 3.15, "In–Se": 3.18}, "neighbours": {"Y1": "6 S (3 at 2.73 and 3 at 2.76 Å) [YS₆ octahedron, angles 87 to 94°]", "Y2": "3 S at 2.73 Å and 3 Se at 2.86 Å [YS₃Se₃ octahedron]", "In1": "6 S (3 at 3.15 and 3 at 3.24 Å) [InS₆ trigonal prism]", "In2": "3 Se at 3.18 Å and 3 S at 3.24 Å [InSe₃S₃ trigonal prism]", "Se": "3 Y at 2.86 Å and 3 In at 3.18 Å", "S1 and S3": "3 Y at 2.73 Å and 3 In at 3.24 Å", "S2": "3 Y at 2.76 Å and 3 In at 3.15 Å"}, "shortest_distances_of_other_pairs_Å": {"Y–Y": 3.98, "In–In": 3.98}, "lowest_mixture_of_other_formulas": [{"formula": "Y2S3", "space_group": "Pnma", "share_of_atoms": 0.625, "formation_energy_eV_per_atom": -2.427, "structure_is_from": "the Materials Project"}, {"formula": "InSe", "space_group": "R3m", "share_of_atoms": 0.25, "formation_energy_eV_per_atom": -0.654, "structure_is_from": "the Materials Project"}, {"formula": "In", "share_of_atoms": 0.125}], "energy_above_that_mixture_meV_per_atom": 87}, "notes_on_the_results": {"notes": ["Through its 6 S, Y1 shares edges with 6 Y and 6 In, and corners with 6 In. Through its 3 Se and 3 S, Y2 shares edges with 6 Y and 6 In, and corners with 6 In. Through its 6 S, In1 shares edges with 6 Y and 6 In, and corners with 6 Y. Through its 3 Se and 3 S, In2 shares edges with 6 Y and 6 In, and corners with 6 Y.", "The formation energy is relative to hcp Y (ferromagnetic in r²SCAN+rVV10, unlike the real metal; the moments lower that metal by about 40 meV per Y atom), fcc In, trigonal Se and orthorhombic S₈.", "The Y₂S₃ in the mixture lies 10 meV per atom below a measured form, which is in space group P2_1/m (COD 4030479).", "No moments survive from a start with parallel spins.", "The band gap is indirect, from Γ to K. The least direct gap lies at M.", "At its size, the gap in r²SCAN+rVV10 is typically 20 to 40% too narrow, by our tests, and can be under half the real one."]}, "run_times": {"relaxation_and_ground_state": ["The learned potential PET-MAD, first guess at the structure, which DFT may not use (8 atoms): 16 s on 4 vCPUs (AMD EPYC).", "r²SCAN+rVV10 single point (8 atoms, 72 k-points, spin-polarised): 16 s on 4 vCPUs (AMD EPYC).", "r²SCAN+rVV10 relaxation (8 atoms, 72 k-points, 6 steps): 21 s on 4 vCPUs (AMD EPYC).", "r²SCAN+rVV10 relaxation (8 atoms, 225 k-points, 6 steps): 12 s on 16 vCPUs (AMD EPYC).", "r²SCAN+rVV10 single point with band energies, 2 runs (8 atoms, 72 k-points): 12 s (bands at 14 k-points) and 21 s (bands at 56 k-points) on 4 vCPUs (AMD EPYC).", "Together these used 8.9 vCPU-minutes."]}}